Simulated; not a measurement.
{"formula": "CaH2P2O7", "space_group": "C2/c", "property": "band gap under pressure", "method": {"name": "r²SCAN, from cells of slightly less and more volume with the shape and atoms relaxed, at 0 K", "program": "dft", "known_error": "In our tests of r²SCAN on nine mostly stiff crystals without moments, the gap's dE/d ln V was on average 1.0 eV from the measured one and its dE/dP 7 meV per GPa, though a soft crystal's error per GPa can be many times that."}, "notes": ["The remaining notes are on the crystal's structure and ground state.", "The gap in r²SCAN is typically 20 to 30% too narrow, by our tests."], "values": {"gap_slope_with_pressure_meV_per_GPa": 71.7, "gap_slope_with_log_volume_eV": -3.39, "least_direct_gap_slope_with_log_volume_eV": -3.19, "hydrostatic_bulk_modulus_GPa": 47.3}, "structure": {"cell": {"a": 7.355, "b": 8.094, "c": 9.81, "beta": 100.97}, "sites": [["Ca", "4a", 0, 0, 0], ["H", "8f", 0.2138, 0.293, 0.1509], ["P", "8f", 0.1643, 0.3849, 0.6907], ["O", "4e", 0, 0.5252, 0.25], ["O", "8f", 0.0918, 0.24, 0.6049], ["O", "8f", 0.1949, 0.1728, 0.174], ["O", "8f", 0.2433, 0.0206, 0.8755]], "relaxed_in": "r²SCAN", "starting_structure": "a calculated one from the Materials Project"}, "ground_state": {"method": "r²SCAN", "program": "dft", "energy_above_hull_meV_per_atom": 0, "band_gap_eV": 6.53, "magnetic_order": "none"}, "notes_on_the_results": {"notes": ["With 2% less and more volume (steps of 0.02 in ln V), and the shape and atoms relaxed, the pressure changes by +0.99 and −0.90 GPa, which is a bulk modulus of 47.3 GPa. Each 1% of volume changes a by 0.23%, b by 0.20% and c by 0.50%, and the angles too.", "The r²SCAN gap changes by +66 meV when squeezed and by −70 meV when stretched, so dE/d ln V is −3.39 eV and dE/dP is 71.7 meV per GPa.", "The least direct gap changes by +62 meV when squeezed and by −66 meV when stretched, so its dE/d ln V is −3.19 eV and its dE/dP is 67.5 meV per GPa."]}, "run_times": {"this_property": ["r²SCAN relaxation in a fixed cell, 9 runs (24 atoms, 120 k-points): from 10 s (4 steps) to 30 s (8 steps) on 16 vCPUs (AMD EPYC), summing to 3.1 min.", "r²SCAN single point with band energies, 3 runs (24 atoms, bands at 54 k-points): from 11 s (45 k-points) to 13 s (30 k-points) on 16 vCPUs (AMD EPYC), summing to 35 s.", "Together these used 60 vCPU-minutes."]}}